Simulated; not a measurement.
{"formula": "La6FeAu2", "space_group": "P2_1/c", "property": "electric field gradients and quadrupole couplings", "method": {"name": "r²SCAN", "program": "dft", "known_error": "These runs use's own PAW data, which differ from the ground state's."}, "notes": ["The gradients are for atoms at rest. Vzz is the tensor's principal value of largest size. A coupling is the size of eQVzz/h, for the isotope's tabulated quadrupole moment Q (Stone, IAEA, INDC(NDS)-0833, 2021). A site's number counts its element's sites in the structure's order.", "Spin–orbit coupling is left out, which can move the gradients at and beside Au. In our tests it moved some heavy elements' by next to nothing, and Bi's in Bi₂Se₃ by over half.", "At La1, La2, La3 and Fe, a coarser mesh of k-points may change the gradient by up to a quarter, or by 0.04 × 10²¹ V/m² where it is small.", "The remaining notes are on the crystal's structure and ground state.", "r²SCAN puts the magnetic metals Cr, Fe and Co too low in energy beside many of their compounds, so one that has been made can seem unstable, most of all where that element is among its competing phases."], "caution": "Some of these results are doubtful; see the notes after them.", "structure": {"cell": {"a": 7.111, "b": 7.515, "c": 12.356, "beta": 121.66}, "sites": [["La", "4e", 0.1239, 0.028, 0.2491], ["La", "4e", 0.2489, 0.6977, 0.0649], ["La", "4e", 0.3459, 0.1884, 0.0531], ["Fe", "2a", 0, 0, 0], ["Au", "4e", 0.3092, 0.0911, 0.7661]], "relaxed_in": "r²SCAN", "starting_structure": "a calculated one from the Alexandria database"}, "values": {"sites": {"La1": {"Vzz_1e21_V_per_m2": -9.64, "asymmetry": 0.73, "isotope": "139La", "quadrupole_coupling_size_MHz": 48.0, "highest_NQR_line_MHz": 9.71}, "La2": {"Vzz_1e21_V_per_m2": 8.42, "asymmetry": 0.51, "isotope": "139La", "quadrupole_coupling_size_MHz": 42.0, "highest_NQR_line_MHz": 8.75}, "La3": {"Vzz_1e21_V_per_m2": 9.2, "asymmetry": 0.81, "isotope": "139La", "quadrupole_coupling_size_MHz": 45.8, "highest_NQR_line_MHz": 9.12}, "Fe": {"Vzz_1e21_V_per_m2": 3.04, "asymmetry": 0.39}, "Au": {"Vzz_1e21_V_per_m2": 10.6, "asymmetry": 0.81, "Vzz_axis": "at 34° to its shortest bond (to La)", "isotope": "197Au", "quadrupole_coupling_size_MHz": 141, "highest_NQR_line_MHz": 77.6}}}, "ground_state": {"method": "r²SCAN", "program": "dft", "energy_above_hull_meV_per_atom": 100, "magnetic_order": "none"}, "notes_on_the_results": {"notes": ["By Löwdin's projections in the DFT code, Au's d orbitals hold 9.55 electrons, and dxy + dx²−y² − (dxz + dyz)/2 − dz² is 0.00, with z along the axis of Vzz. These counts move charge from anions to cations, so they compare only between sites with like neighbours, and to about 0.03 electron. A positive imbalance makes Vzz more positive, but uneven p orbitals, which aren't counted, often outweigh it.", "The gradient at Au is less sure than the known error says. Those of linear gold(I) were 11 to 38% too small, and those of square-planar gold(III) up to 1.9 mm/s off, most of all where the measured one is near zero.", "Where the asymmetry is near 1, Vzz's sign and axis say little."]}, "run_times": {"this_property": ["r²SCAN single point with electric field gradients (18 atoms, 350 k-points): 1.9 min on 16 vCPUs (Intel Xeon).", "r²SCAN single point with electric field gradients on a coarser k-mesh as a check (18 atoms, 168 k-points): 3.5 min on 4 vCPUs (Intel Xeon).", "r²SCAN single point (18 atoms, 168 k-points): 79 s on 16 vCPUs (Intel Xeon).", "Together these used 64 vCPU-minutes."]}}